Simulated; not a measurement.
{"formula": "Ca3Pd4Zn2", "space_group": "C2/m", "property": "optical response and colour of a metal", "method": {"name": "r²SCAN", "program": "dft", "known_error": "In our tests on 21 metals, its reflectance near 633 nm missed the measured one by 4 percentage points in the median, but by 19 to 28 in copper, TiN and AuAl₂, and in an earlier test by 38 in VN."}, "notes": ["The spectrum is that of independent particles, without local fields or spin–orbit coupling. The free electrons' damping isn't calculated, but taken as 0.1 eV. The transitions between bands are smeared by 0.1 eV, and their lifetimes, which would smooth peaks and dips, are left out.", "A reflectance is a flat surface's at normal incidence, and the colour is that of its mirror reflection in daylight. They and ε are means over polarisations. The film is free-standing and has that mean ε, and the sunlight is AM1.5G. The sphere is far smaller than the wavelength, and a value for a range is a mean over photon energy.", "The lowest plasmon is taken as the first energy at which ε₁ rises through zero with an ε₂ under 2, or under 5 if that zero is sharp. The strongest peak of energy loss can lie far higher."], "values": {"unscreened_plasma_energy_of_free_electrons_eV": 4.72, "least_unscreened_plasma_energy_over_polarisations_eV": 3.84, "polarisation_of_plasmon_and_onset": "in the direction in which the crystal conducts best", "lowest_plasmon_eV": 7.33, "interband_onset_eV": null, "reflectance_percent": {"450 nm": 46, "550 nm": 53, "633 nm": 56, "650 nm": 56}, "permittivity_at_633_nm": {"ε1": -4.5, "ε2": 9.1}, "interband_ε2": {"0.5 eV": 81, "0.75 eV": 39, "1 eV": 21, "1.25 eV": 13, "1.5 eV": 9.2, "2 eV": 8.9, "3 eV": 6.7, "5 eV": 4.2}, "plasmonic_quality_−ε1/ε2_at_633_nm": 0.5, "colour_CIELAB": {"L*": 78, "a*": 0, "b*": 7, "C*": 7}, "sunlight_absorbed_by_an_opaque_piece_percent": 37, "daylight_through_a_10_nm_film_percent": 42, "width_of_hyperbolic_range_eV": 0.0, "absorption_of_a_small_sphere_in_water_um2_per_um3": {"400 to 700 nm": 28, "700 to 1350 nm": 7.7}, "mean_interband_ε2_from_800_to_2500_nm": 28}, "structure": {"cell": {"a": 10.273, "b": 4.293, "c": 8.586, "beta": 99.28}, "sites": [["Ca", "2a", 0, 0, 0], ["Ca", "4i", 0.3784, 0, 0.6171], ["Pd", "4i", 0.0909, 0, 0.6363], ["Pd", "4i", 0.2751, 0, 0.9123], ["Zn", "4i", 0.3173, 0, 0.2212]], "relaxed_in": "r²SCAN", "starting_structure": "a calculated one from the Alexandria database"}, "ground_state": {"method": "r²SCAN", "program": "dft", "energy_above_hull_meV_per_atom": 37, "magnetic_order": "none"}, "notes_on_the_results": {"notes": ["The free electrons' plasma energy is 4.72 eV (5.7 along b, 4.4 at 39° from a and 3.8 at 30° from c). The plasmon is given for light polarised in the direction in which the crystal conducts best. With the transitions between bands, the lowest plasmon lies at 7.33 eV, where that polarisation's ε₁ rises through zero and ε₂, with the free electrons' part, is 1.7.", "For light polarised in the direction in which the crystal conducts best, the ε₂ of the transitions between bands is already over 1 at 0.3 eV, the lowest energy that is looked at, so no onset is given. A clear window, in which it stays under 1 just above the plasmon, is looked for only where the plasmon lies under 5 eV.", "At 633 nm, by axis, ε is −10 + 7.5i along b, −7.3 + 11i at 22° from c and 3.9 + 9.2i at 12° from a. Depending on the polarisation, the reflectance runs from 35 to 72%, a contrast of 37 points.", "The absorption of a small sphere of it in water has no strong, clear peak between 0.5 and 5 eV, but rises to 102 μm² per μm³ by 5 eV. The sphere's plasmon needs ε₁ near −3.5 and a small ε₂.", "From 1.56 eV to 4.51 eV, ε₁ is negative for one polarisation and positive for another, and that is the widest of several such stretches. But to count as hyperbolic it has to be larger in size than ε₂ in both, and no such range is 0.05 eV wide. Within that stretch it comes nearest at 3.16 eV, where ε is −4.0 + 7.3i at 37° from c and 3.0 + 6.6i at 28° from a."]}, "run_times": {"this_property": ["r²SCAN single point with independent-particle optics (9 atoms, 300 k-points, 154 bands, k·p interpolation between the k-points): 3.1 min on 4 vCPUs (AMD EPYC)."]}}